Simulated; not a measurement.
{"material": "amorphous Sb₅₃Se₄₇", "family": "infrared chalcogenide glasses", "design": {"base": "Sb", "second": "Se", "second_percent": 47, "third": null, "third_percent": 0, "fourth": null, "fourth_percent": 0}, "nominal_atomic_percent": {"Sb": 53.0, "Se": 47.0}, "method": "One cell of this glass, which learned potentials quenched from the melt and DFT then relaxed. One cell's values scatter about the glass's. The melts were cooled under a load, which was chosen to bring six trial glasses near their measured densities. So fast a quench leaves more disorder than a real glass has, and the composition may really crystallise or unmix. The cells were relaxed in r²SCAN+rVV10 at one k-point, without spin, first by VASP and then more tightly by our DFT code, which moved this cell's atoms by up to 0.08 Å. The density, the neighbours, the spectrum and HSE06's levels are our DFT code's, of the cells as it left them. The moduli, the formation energy and any dielectric constant are VASP's, of the cells as VASP had left them. A cell counts as relaxed if no force is over 0.15 eV/Å. A learned potential proposes how the ions follow a strain or a field, and directions in which it slides are pinned. That can leave one cell's modulus a fifth too high. The moduli are Voigt's averages, an upper bound. Neighbours are counted within 0.4 Å of the sum of their covalent radii but not across four-membered rings, and their means are over the atoms. The mean bond length averages each kind of bond's median. The formation energy is from the elements' crystals and molecules, whose runs had their own cutoff and k-meshes, with no correction. The electrons' responses are plain r²SCAN's. The spectrum is our DFT code's, of independent electrons on a 2×2×2 mesh, with the empty bands raised by HSE06's shift. Tauc's line is fitted where α is 100,000 to 400,000 per cm. The index is at 1550 nm, from that spectrum alone. The index leaves out the defects' absorption, below the Tauc gap or under 0.25 eV in r²SCAN. From that cut up to the foot of the range of Tauc's fit, or to 0.2 eV above the cut if that is higher, ε₂ is capped by a curve of Tauc's form, (1 − cut/E)², which is scaled to meet the spectrum there, so that ε₂ falls to zero with no step. That shape is a choice. The cut, and the share of ε₂ that the cap keeps, are the whole glass's. A nearly gapless cell's index can be a fifth from the others'. In plain r²SCAN this cell's gap is 0.35 eV at Γ, but 0.13 eV on the spectrum's mesh, so a gap at Γ overstates its band gap.", "check_against_measurements": {"summary": "Against measurements on chalcogenide films and glasses, this method's mean error, and its root-mean-square error in a change, were: density 3% low and 4% (32 cases, and 1 with no value); Young's modulus 14% low and 20% (32 cases); index 7% high and 11% (18 cases); dielectric constant κ 4% high and 24% (8 cases, and 2 with no value); Tauc gap 22% low and 29% (27 cases). Over amorphous materials of all sorts, they were 1% high and 2% for 50 bond lengths, and 1% high and 13% for 53 coordination numbers. Between like materials the Tauc gap did no better than predicting no change. There were too few cases to judge dielectric constant κ. No formation energy or thermal conductivity was compared. The check didn't have the cap on the spectrum, or our DFT code's relaxation, spectra and levels, so the errors with those are untested.", "properties": {"density": {"bar": "met", "least_change_taken_as_resolved": "10%"}, "Young's modulus": {"bar": "missed, with an error in a change of 20%, against a bar of 13% and 44% for predicting no change", "least_change_taken_as_resolved": "22%"}, "refractive index": {"bar": "missed, with an error in a change of 11%, against a bar of 3.5% and 22% for predicting no change", "least_change_taken_as_resolved": "13%"}, "mean bond length": {"bar": "missed, with an error in a change of 2.7% among films, against a bar of 2% and 22% for predicting no change", "least_change_taken_as_resolved": "4%"}, "mean coordination number": {"bar": "missed, with an error in a change of 13% (15% among films), against a bar of 10% and 69% for predicting no change", "least_change_taken_as_resolved": "17%"}}, "failed": {"Tauc gap, between like materials": "an error in a change of 29%, against a bar of 9% and 24% for predicting no change"}}, "atoms_in_the_cell": {"Sb": 54, "Se": 48}, "density_g_per_cm3": 5.653, "youngs_modulus_gpa": null, "mean_coordination": 2.725, "mean_bond_length_angstrom": 2.729, "formation_energy_ev_per_atom": -0.119, "refractive_index": 4.331, "tauc_gap_ev": 0.693, "bulk_modulus_gpa": null, "shear_modulus_gpa": null, "hse06_gap_between_levels_at_gamma_ev": 0.529, "failures": ["It gave no response to a field. As VASP had left it, its gap in r²SCAN is under 0.25 eV, which is too narrow for a finite field."], "structure_from_the_learned_potential": {"cubic_cell_side_angstrom": 14.308, "positions_angstrom": {"Sb": [[6.721, 0.08, 7.359], [4.554, 3.345, 6.684], [14.256, 3.75, 1.833], [3.123, 9.863, 1.002], [3.779, 11.866, 2.978], [11.582, 6.396, 0.791], [9.683, 0.521, 0.434], [2.877, 2.064, 1.153], [1.953, 6.864, 5.916], [11.968, 12.497, 0.762], [1.298, 11.179, 4.422], [6.513, 1.988, 13.298], [8.269, 13.502, 3.6], [12.146, 9.869, 12.577], [14.01, 3.795, 12.22], [12.314, 13.699, 4.237], [8.469, 9.977, 1.646], [2.194, 0.579, 13.051], [11.937, 8.32, 5.495], [11.026, 1.424, 12.268], [13.223, 9.887, 0.998], [8.684, 5.995, 7.623], [2.686, 11.571, 11.525], [10.245, 2.513, 8.458], [5.386, 0.806, 1.288], [6.865, 2.38, 3.147], [5.044, 4.999, 10.537], [11.0, 5.2, 9.23], [6.438, 12.067, 0.932], [5.646, 4.997, 2.68], [6.452, 11.781, 10.113], [1.08, 4.255, 8.975], [14.257, 11.93, 8.061], [3.667, 0.804, 9.647], [5.734, 10.113, 4.21], [9.471, 8.704, 10.027], [0.879, 3.035, 4.464], [12.874, 8.013, 8.27], [13.302, 12.887, 12.52], [10.451, 11.645, 7.046], [0.239, 13.13, 2.503], [13.602, 0.977, 6.37], [2.277, 0.677, 3.575], [11.672, 10.488, 9.409], [3.085, 4.82, 13.574], [8.259, 7.413, 4.078], [2.162, 7.858, 10.103], [6.647, 8.085, 0.269], [1.477, 6.191, 1.867], [5.629, 8.27, 7.897], [9.73, 11.14, 13.608], [7.818, 13.333, 13.038], [9.392, 4.894, 11.629], [10.133, 2.726, 4.296]], "Se": [[9.647, 9.229, 6.275], [10.249, 11.903, 3.303], [13.506, 2.526, 9.999], [2.679, 3.11, 11.619], [5.807, 2.252, 8.999], [4.375, 9.404, 9.857], [11.101, 7.623, 11.904], [12.442, 13.89, 8.225], [8.245, 3.485, 7.048], [7.101, 12.177, 5.524], [11.925, 3.07, 6.224], [4.609, 13.037, 8.207], [5.108, 10.39, 13.645], [4.677, 14.135, 12.046], [5.65, 4.579, 13.875], [11.343, 8.676, 2.292], [4.095, 9.577, 6.12], [7.4, 10.237, 8.211], [3.85, 6.921, 12.123], [0.94, 8.979, 7.59], [10.226, 6.047, 5.212], [14.285, 6.035, 10.731], [13.66, 0.982, 13.587], [11.535, 4.111, 13.188], [11.834, 1.488, 2.717], [1.57, 13.063, 6.234], [6.319, 5.986, 5.116], [3.012, 4.572, 4.391], [14.28, 5.36, 6.794], [14.059, 6.887, 14.293], [8.528, 2.892, 0.563], [8.289, 13.491, 9.32], [9.449, 0.515, 5.547], [12.19, 4.995, 2.864], [7.989, 9.881, 11.786], [5.101, 1.349, 4.974], [0.624, 7.739, 3.812], [7.179, 6.335, 10.13], [3.722, 5.789, 8.394], [11.002, 13.233, 11.263], [8.769, 2.405, 10.934], [0.941, 9.597, 11.663], [1.243, 13.313, 10.178], [2.393, 2.083, 7.291], [8.018, 6.01, 1.803], [1.82, 12.282, 13.93], [12.708, 11.09, 5.792], [4.81, 8.036, 2.163]]}}, "structure_relaxed_by_dft": {"cubic_cell_side_angstrom": 14.494, "positions_angstrom": {"Sb": [[6.887, 0.023, 7.455], [4.642, 3.377, 6.741], [14.395, 3.762, 1.854], [3.016, 10.205, 0.828], [3.816, 12.013, 2.976], [11.705, 6.363, 0.766], [9.781, 0.512, 0.458], [3.089, 2.12, 1.281], [1.927, 6.806, 5.945], [12.103, 12.646, 0.737], [1.351, 11.312, 4.497], [6.653, 2.089, 13.638], [8.36, 13.758, 3.853], [12.232, 9.941, 12.795], [14.178, 3.828, 12.34], [12.463, 13.718, 4.301], [8.438, 10.391, 1.636], [2.475, 0.718, 13.264], [12.026, 8.492, 5.532], [11.181, 1.284, 12.455], [13.224, 9.964, 1.062], [8.819, 6.055, 7.793], [2.795, 11.797, 11.589], [10.147, 2.504, 8.739], [5.63, 0.908, 1.535], [7.104, 2.588, 3.295], [5.132, 5.075, 10.505], [11.137, 5.146, 9.345], [6.325, 12.282, 0.728], [5.798, 5.131, 2.758], [6.674, 11.89, 10.303], [1.065, 4.439, 9.142], [0.03, 12.022, 8.258], [3.721, 0.93, 9.639], [5.685, 10.11, 4.129], [9.55, 8.855, 10.1], [0.808, 3.014, 4.477], [13.01, 8.005, 8.259], [13.465, 12.938, 12.662], [10.624, 11.765, 7.254], [0.269, 13.268, 2.61], [13.718, 0.802, 6.434], [2.258, 0.673, 3.605], [11.917, 10.46, 9.482], [3.195, 5.002, 13.686], [8.382, 7.532, 4.206], [2.224, 8.032, 10.132], [6.695, 8.289, 0.385], [1.404, 6.23, 1.901], [5.695, 8.338, 7.945], [9.885, 11.386, 13.809], [7.969, 13.48, 13.145], [9.553, 4.967, 11.775], [10.415, 2.696, 4.471]], "Se": [[9.751, 9.411, 6.385], [10.357, 12.115, 3.496], [13.782, 2.672, 10.027], [2.751, 3.186, 11.854], [5.862, 2.396, 9.035], [4.326, 9.625, 9.733], [10.955, 7.79, 12.222], [12.718, 14.026, 8.435], [8.367, 3.583, 7.122], [7.084, 12.421, 5.662], [12.146, 2.926, 6.461], [4.726, 13.309, 8.345], [5.099, 10.431, 13.704], [4.763, 14.437, 12.355], [5.75, 4.609, 14.063], [11.234, 8.685, 2.114], [4.139, 9.549, 6.07], [7.502, 10.357, 8.348], [3.968, 7.01, 12.189], [0.878, 8.992, 7.651], [10.396, 6.209, 5.26], [0.015, 6.125, 10.942], [13.626, 0.985, 13.532], [11.682, 4.001, 13.284], [11.994, 1.388, 2.834], [1.72, 13.011, 6.452], [6.464, 6.067, 5.202], [2.943, 4.543, 4.48], [14.437, 5.367, 6.895], [14.179, 6.985, 0.05], [8.766, 2.955, 0.546], [8.473, 13.61, 9.432], [9.656, 0.522, 5.72], [12.35, 5.004, 2.881], [8.073, 10.049, 11.861], [5.335, 1.477, 5.004], [0.494, 7.669, 3.894], [7.275, 6.477, 10.172], [3.849, 5.981, 8.408], [11.162, 13.262, 11.446], [8.677, 2.639, 11.068], [1.055, 9.832, 11.682], [1.366, 13.532, 10.256], [2.516, 2.017, 7.411], [8.098, 6.204, 1.874], [1.894, 12.444, 14.034], [12.898, 11.287, 5.947], [4.821, 8.25, 2.219]]}}, "structure_as_vasp_had_left_it": {"cubic_cell_side_angstrom": 14.484, "positions_angstrom": {"Sb": [[6.886, 0.035, 7.444], [4.642, 3.388, 6.737], [14.373, 3.746, 1.88], [3.016, 10.165, 0.849], [3.811, 12.007, 2.981], [11.691, 6.352, 0.761], [9.784, 0.515, 0.465], [3.079, 2.12, 1.28], [1.943, 6.836, 5.95], [12.119, 12.633, 0.737], [1.339, 11.299, 4.509], [6.649, 2.063, 13.613], [8.33, 13.743, 3.829], [12.256, 9.94, 12.762], [14.173, 3.806, 12.331], [12.432, 13.709, 4.299], [8.444, 10.389, 1.617], [2.454, 0.697, 13.258], [12.025, 8.499, 5.513], [11.174, 1.303, 12.438], [13.251, 9.95, 1.049], [8.809, 6.052, 7.753], [2.792, 11.777, 11.593], [10.166, 2.501, 8.71], [5.624, 0.897, 1.536], [7.109, 2.598, 3.279], [5.124, 5.045, 10.513], [11.132, 5.157, 9.325], [6.306, 12.287, 0.729], [5.772, 5.134, 2.748], [6.655, 11.9, 10.298], [1.075, 4.419, 9.117], [0.026, 12.005, 8.268], [3.719, 0.934, 9.653], [5.694, 10.111, 4.147], [9.543, 8.835, 10.112], [0.819, 3.013, 4.51], [13.013, 7.979, 8.241], [13.479, 12.94, 12.651], [10.617, 11.771, 7.262], [0.26, 13.265, 2.615], [13.718, 0.794, 6.423], [2.269, 0.672, 3.616], [11.918, 10.443, 9.484], [3.166, 4.989, 13.677], [8.362, 7.555, 4.205], [2.234, 8.006, 10.158], [6.678, 8.27, 0.371], [1.41, 6.215, 1.9], [5.697, 8.343, 7.964], [9.884, 11.39, 13.761], [7.946, 13.492, 13.131], [9.532, 4.977, 11.759], [10.394, 2.703, 4.462]], "Se": [[9.746, 9.395, 6.396], [10.301, 12.078, 3.439], [13.744, 2.674, 10.009], [2.728, 3.178, 11.822], [5.865, 2.402, 9.046], [4.34, 9.634, 9.761], [10.984, 7.772, 12.206], [12.689, 13.996, 8.424], [8.36, 3.568, 7.103], [7.068, 12.412, 5.661], [12.143, 2.927, 6.445], [4.735, 13.29, 8.362], [5.08, 10.422, 13.697], [4.762, 14.434, 12.339], [5.724, 4.592, 14.044], [11.224, 8.697, 2.074], [4.138, 9.561, 6.09], [7.507, 10.353, 8.353], [3.962, 7.011, 12.201], [0.89, 8.988, 7.651], [10.366, 6.202, 5.245], [0.046, 6.125, 10.916], [13.635, 1.004, 13.532], [11.671, 3.998, 13.273], [11.978, 1.389, 2.819], [1.714, 13.009, 6.458], [6.44, 6.078, 5.195], [2.958, 4.548, 4.484], [14.43, 5.38, 6.87], [14.172, 6.975, 0.047], [8.756, 2.959, 0.548], [8.48, 13.604, 9.415], [9.644, 0.508, 5.702], [12.34, 5.017, 2.902], [8.066, 10.03, 11.88], [5.339, 1.482, 4.997], [0.528, 7.703, 3.877], [7.273, 6.443, 10.165], [3.828, 5.971, 8.421], [11.156, 13.248, 11.451], [8.699, 2.621, 11.064], [1.049, 9.816, 11.701], [1.365, 13.523, 10.249], [2.525, 2.005, 7.399], [8.08, 6.215, 1.868], [1.889, 12.442, 14.035], [12.885, 11.263, 5.941], [4.806, 8.247, 2.222]]}}, "notes_on_the_results": {"why_null": "Values of youngs_modulus_gpa, bulk_modulus_gpa and shear_modulus_gpa that aren't known to be sound are left out."}, "run_times": ["melt and quench on a learned NEP in LAMMPS, and an anneal on PET-MAD-S 1.6, 6 runs (98 to 102 atoms): 829 to 1,030 s each on 4 vCPUs (AMD EPYC).", "r²SCAN+rVV10 relaxation in our DFT code, 6 runs (98 to 102 atoms): 92 to 357 s each on 8 vCPUs (AMD EPYC, Intel Xeon).", "r²SCAN optical spectrum and HSE06 levels in our DFT code, 6 runs (98 to 102 atoms): 113 to 223 s each on 16 vCPUs (AMD EPYC)."]}